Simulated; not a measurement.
{"formula": "Sr2ZnO3", "space_group": "Pnma", "property": "point defect", "of": {"defect": "Zn on Sr's site", "site": ["Sr", "4c", 0.2196, 0.25, 0.9514]}, "method": {"name": "HSE06 supercell at one k-point, with the atoms held where r²SCAN left them after a search in PBEsol, and corrected for its size", "program": "VASP 6.6.1, with our DFT code for the band gap and the permittivities, and pydefect 0.10.1 for the correction", "known_error": "This sort of defect wasn't checked systematically, but donors' levels deeper than 0.1 eV were 0.3 eV from measured ones on average, and anion vacancies' 0.5 eV; it binds localised holes less deeply than our study in r²SCAN, by up to 2 eV in the widest gaps."}, "notes": ["An electron that might trap itself beside it wasn't sought.", "The remaining notes are on the crystal's structure and ground state.", "The gap in r²SCAN is typically 20 to 30% too narrow, by our tests."], "caution": "Some of these results are doubtful; see the notes after them.", "structure": {"cell": {"a": 7.222, "b": 3.485, "c": 13.917}, "sites": [["Sr", "4c", 0.0912, 0.25, 0.2175], ["Sr", "4c", 0.2196, 0.25, 0.9514], ["Zn", "4c", 0.1121, 0.25, 0.6248], ["O", "4c", 0.0197, 0.25, 0.4], ["O", "4c", 0.1655, 0.25, 0.7667], ["O", "4c", 0.363, 0.25, 0.5711]], "relaxed_in": "r²SCAN", "starting_structure": "a guess, made by putting other elements into another crystal's structure, and relaxing or resizing it with learned potentials"}, "values": {"stable_charges": null, "transition_levels": null}, "ground_state": {"method": "r²SCAN", "program": "our DFT code", "energy_above_hull_meV_per_atom": 6, "magnetic_order": "none"}, "notes_on_the_results": {"notes": ["Charges from +2 to −2 were calculated, in a supercell of 96 atoms whose images lie 10.0 Å apart. There, at one mean-value k-point, away from Γ, VASP relaxed 20 defect structures with PBEsol, and then, with r²SCAN, the best at each charge that the defect held. A relaxation stops, often at its first step in the second functional, once it is predicted to gain under 4 meV more in the first or 8 meV in the second, and that gain is counted. One that runs out of steps may have up to 50 meV left. The size correction (after Kumagai and Oba) uses a static permittivity of 12.6 to 13.7 by axis. Of two sites it is on the one that is lowest at a charge of 0, by 0.07 eV in PBEsol. Its other charges were started only there, and on another site its levels may differ.", "VASP then ran HSE06 on four of the defect's structures and on the perfect cell, with the atoms held. Those are the states that were stable in r²SCAN or might become so, and the hybrid hasn't tested any other charge. The valence-band top is the perfect cell's highest level, moved by r²SCAN's step from its k-point to the true top, and the gap of 4.3 eV is HSE06's by our DFT code.", "Its levels in HSE06 aren't settled, since the study in r²SCAN, with self-interaction taken out, traps a hole on it, and the hybrid binds it less than that study does, and by under 0.6 eV if at all, on a structure from that study.", "Counting from the valence-band top, the study from r²SCAN's energies, in the same gap, has (+1/0) at 0.70 eV; (0/−1) at 3.75 eV; (−1/−2) at 4.06 eV. That study's energy at a charge of +1 isn't plain r²SCAN's, whose self-interaction tends to spread a carrier. The trapped hole's energy is taken from its orbital, as calculated in the same structure without that carrier.", "These further numbers aren't settled. By HSE06's own states, at +1, 0, −1 and −2, (+1/0) lies 0.34 eV above the valence-band top, (0/−1) lies 0.48 eV below the conduction-band bottom and (−1/−2) lies 0.26 eV below the conduction-band bottom."]}, "run_times": {"this_property": ["Our DFT code, r²SCAN single point (24 atoms, 30 k-points): 18 s on 4 vCPUs (AMD EPYC).", "Our DFT code, HSE06 single point (24 atoms, 24 k-points): 64 s on 16 vCPUs (AMD EPYC).", "Our DFT code, r²SCAN single point with band energies (24 atoms, 72 k-points, bands at 4 k-points): 26 s on 4 vCPUs (AMD EPYC).", "Our DFT code, r²SCAN DFPT Γ-point phonons, permittivity and Born charges with their ground state (24 atoms, 30 k-points, further k-points of its own for the field's response): 78 s on 16 vCPUs (AMD EPYC).", "pydefect, finite-size charge corrections, 29 runs: 2 to 10 s each on 4 vCPUs (AMD EPYC), summing to 1.9 min.", "Its runs, timed or not, include those on the perfect crystal, and the semilocal search for the defect's structures."]}}